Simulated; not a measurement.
{"formula": "AuBe12", "space_group": "I4/mmm", "property": "Mössbauer parameters", "of": {"nucleus": "197Au"}, "method": {"name": "r²SCAN", "program": "dft", "known_error": "Those of linear gold(I) were 11 to 38% too small, and those of square-planar gold(III) up to 1.9 mm/s off, most of all where the measured one is near zero."}, "notes": ["Spin–orbit coupling is left out, which can move the gradients at and beside Au. In our tests it moved some heavy elements' by next to nothing, and Bi's in Bi₂Se₃ by over half."], "values": {"sites": {"Au": {"isomer_shift_mm_per_s": null, "quadrupole_splitting_mm_per_s": 0.73, "Vzz_1e21_V_per_m2": 6.84, "asymmetry": 0, "Vzz_axis": "along c"}}}, "structure": {"cell": {"a": 7.322, "c": 4.26}, "sites": [["Au", "2a", 0, 0, 0], ["Be", "8f", 0.25, 0.25, 0.25], ["Be", "8i", 0.352, 0, 0], ["Be", "8j", 0.2661, 0.5, 0]], "relaxed_in": "r²SCAN", "starting_structure": "a calculated one from the Materials Project"}, "ground_state": {"method": "r²SCAN", "program": "dft", "energy_above_hull_meV_per_atom": 128, "magnetic_order": "none"}, "notes_on_the_results": {"notes": ["The parameters are for atoms at rest. Velocities are for the γ ray of 77.3 keV. The splitting has the sign of eQVzz, for the ground level's tabulated quadrupole moment Q of +547 mb (Stone, IAEA, INDC(NDS)-0833, 2021).", "At Au the isomer shift comes out as +0.54 mm/s.", "By Löwdin's projections in the DFT code, Au's d orbitals hold 9.37 electrons, and dxy + dx²−y² − (dxz + dyz)/2 − dz² is −0.01, with z along the axis of Vzz. These counts move charge from anions to cations, so they compare only between sites with like neighbours, and to about 0.03 electron. A positive imbalance makes Vzz more positive, but uneven p orbitals, which aren't counted, often outweigh it.", "The isomer shift is against a source in Pt, from the density at the nucleus by a straight line that is fitted to the measured shifts of 12 sites. It misses those by nearly a fifth of their range, so the shift isn't given as a value."]}, "run_times": {"this_property": ["r²SCAN single point with electric field gradients (13 atoms, 2,048 k-points): 27 s on 4 vCPUs (Intel Xeon).", "r²SCAN single point with electric field gradients on a coarser k-mesh as a check (13 atoms, 768 k-points): 8 s on 4 vCPUs (Intel Xeon).", "r²SCAN single point (13 atoms, 768 k-points): 10 s on 4 vCPUs (AMD EPYC).", "Together these used 3.0 vCPU-minutes."]}}